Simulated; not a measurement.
{"formula": "C4H10ClNO", "space_group": "P-1", "property": "band gap under pressure", "method": {"name": "r²SCAN+rVV10, from cells of slightly less and more volume with the shape and atoms relaxed, at 0 K", "program": "dft", "known_error": "In our tests of r²SCAN on nine mostly stiff crystals without moments, the gap's dE/d ln V was on average 1.0 eV from the measured one and its dE/dP 7 meV per GPa, though a soft crystal's error per GPa can be many times that."}, "notes": ["Its molecules, chains or layers are only weakly bound to one another, so the modulus, and any slope per GPa, is rough.", "The remaining notes are on the crystal's structure and ground state.", "In a crystal of molecules, the gap in r²SCAN+rVV10 was typically 35 to 45% narrower than by G₀W₀ in our tests."], "caution": "Some of these results are doubtful; see the notes after them.", "structure": {"cell": {"a": 4.956, "b": 7.762, "c": 8.14, "alpha": 99.5, "beta": 104.37, "gamma": 93.8}, "sites": [["C", "2i", 0.0616, 0.3045, 0.3681], ["C", "2i", 0.0724, 0.1569, 0.2169], ["C", "2i", 0.0858, 0.4373, 0.2517], ["C", "2i", 0.2334, 0.8346, 0.4992], ["H", "2i", 0.0825, 0.4785, 0.7681], ["H", "2i", 0.0535, 0.826, 0.387], ["H", "2i", 0.1051, 0.9455, 0.8257], ["H", "2i", 0.149, 0.7246, 0.9872], ["H", "2i", 0.232, 0.3181, 0.4858], ["H", "2i", 0.202, 0.2898, 0.0307], ["H", "2i", 0.2903, 0.5124, 0.2801], ["H", "2i", 0.2707, 0.1008, 0.2287], ["H", "2i", 0.2591, 0.9635, 0.5834], ["H", "2i", 0.4199, 0.8174, 0.4534], ["O", "2i", 0.1983, 0.6971, 0.5911], ["N", "2i", 0.05, 0.2895, 0.0992], ["Cl", "2i", 0.453, 0.2407, 0.8637]], "relaxed_in": "r²SCAN+rVV10", "starting_structure": "a measured one from the Crystallography Open Database"}, "values": {"gap_slope_with_pressure_meV_per_GPa": 49.8, "gap_slope_with_log_volume_eV": -0.62, "least_direct_gap_slope_with_log_volume_eV": -0.49, "hydrostatic_bulk_modulus_GPa": 12.5}, "ground_state": {"method": "r²SCAN+rVV10", "program": "dft", "energy_above_hull_meV_per_atom": 217, "band_gap_eV": 5.79, "magnetic_order": "none"}, "notes_on_the_results": {"notes": ["With 2% less and more volume (steps of 0.02 in ln V), and the shape and atoms relaxed, the pressure changes by +0.27 and −0.23 GPa, which is a bulk modulus of 12.5 GPa. Each 1% of volume changes a by −0.01%, b by 0.58% and c by 0.38%, and the angles too.", "The r²SCAN+rVV10 gap changes by +13 meV when squeezed and by −12 meV when stretched, so dE/d ln V is −0.62 eV and dE/dP is 49.8 meV per GPa.", "The least direct gap changes by +11 meV when squeezed and by −9 meV when stretched, so its dE/d ln V is −0.49 eV and its dE/dP is 39.1 meV per GPa.", "A slope of under 1 eV in the volume is within the method's error, so even its sign is unsure.", "The remaining notes are on the crystal's structure and ground state.", "Its volume ends 5% smaller than in the measured structure from which it began. The calculation leaves out thermal and zero-point expansion.", "Another structure of this formula, a measured one (COD 2102701) in space group P2_1/c, made of separate Cl and C₄H₁₀ON groups whose atoms are bonded differently, lies 58 meV per atom below the crystal."]}, "run_times": {"this_property": ["r²SCAN+rVV10 relaxation in a fixed cell, 11 runs (34 atoms, 144 k-points): from 12 s (4 steps) to 68 s (9 steps) on 16 vCPUs, summing to 5.0 min.", "r²SCAN+rVV10 single point with band energies, 3 runs (34 atoms): from 6 s (36 k-points, bands at 78 k-points) to 9 s (40 k-points, bands at 71 k-points) on 16 vCPUs (AMD EPYC), summing to 23 s.", "Together these used 85 vCPU-minutes."]}}